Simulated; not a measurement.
{"formula": "YbPt3Ga2", "space_group": "P6/mmm", "property": "orbital make-up of the electronic states", "method": {"name": "r²SCAN, with Löwdin's projections of the states", "program": "our DFT code", "known_error": "In our tests on 61 crystals, our DFT code and VASP agreed within 0.05 eV on a centre and 1 point on a share nine times in ten, but another choice of orbitals often changes a share by 10 to 60% of itself, and typically moves a centre by 0.1 eV, or by 0.3 for an early metal's d and 0.7 for a metal's p."}, "notes": ["Our DFT code projects the states on free atoms' orbitals, made orthogonal by Löwdin's method, and our own script averages over energy, so counts and shares are approximate.", "A shell's centre is the mean energy of the middle 80% of its filled states, over all its element's atoms, and its marks are the means around their 10% and 90% points. Its count includes its share of the bonds, so a formally empty shell has one too.", "Energies are from the Fermi level, and states are counted down to −12 eV, or −17 for Yb 5d, Ga 4s and Ga 4p. A shell may have gaps between its marks, so its centre is a mean and needn't be a level. Weight in a distant band can pull a mark far out, and the centre too.", "Densities of states are of both spins, and are converged to about 5%, except beside narrow peaks and in dips. Those at the Fermi level are averaged over about 0.1 eV, so beside a steep edge they take in its tail.", "The rest of the states lies in shells that aren't named, such as most elements' outer s, or in no orbital, as between the atoms. Most metals' empty p shells aren't projected on, so their neighbours' counts and shares take in part of that weight.", "The d shell of Yb is wide enough to take in part of the neighbours' states, so its weight in the filled states and at the Fermi level can be too high.", "These states are calculated without spin–orbit coupling, which would split Pt 5d and Yb 4f.", "The remaining notes are on the crystal's structure and ground state.", "r²SCAN binds trivalent Yb too weakly, by about 0.6 eV for each Yb atom beyond its usual error, and divalent YbCl₂ by 0.4, in our tests against measurement. It also puts Yb's filled 4f levels too high, which narrows the gap of a compound of divalent Yb or closes it."], "structure": {"cell": {"a": 5.553, "c": 3.966}, "sites": [["Yb", "1a", 0, 0, 0], ["Pt", "3g", 0.5, 0, 0.5], ["Ga", "2c", "1/3", "2/3", 0]], "relaxed_in": "r²SCAN", "starting_structure": "a calculated one from the Open Quantum Materials Database"}, "values": {"filled_shells": {"Yb 5d": {"electrons_per_atom": 1.7, "centre_eV": -4.21, "lower_mark_eV": -8.9, "upper_mark_eV": -0.8}, "Yb 4f": {"electrons_per_atom": 13.8, "centre_eV": -0.31, "lower_mark_eV": -0.4, "upper_mark_eV": -0.2}, "Pt 5d": {"electrons_per_atom": 9.0, "centre_eV": -3.83, "lower_mark_eV": -6.1, "upper_mark_eV": -1.9}, "Ga 4s": {"electrons_per_atom": 1.1, "centre_eV": -7.65, "lower_mark_eV": -10.1, "upper_mark_eV": -2.3}, "Ga 4p": {"electrons_per_atom": 2.2, "centre_eV": -4.21, "lower_mark_eV": -7.7, "upper_mark_eV": -0.8}}, "states_at_the_fermi_level_per_eV_per_atom": 0.46, "mean_states_per_eV_per_atom_in_ranges_from_the_fermi_level": {"−1.5 to 0 eV": 1.87, "−0.3 to 0 eV": null, "0 to 0.3 eV": 0.34, "0 to 1.5 eV": 0.39}, "shares_at_the_fermi_level_percent": {"Yb 4f": 46, "Ga 4p": 19, "Pt 5d": 18, "Yb 5d": 7, "Ga 4s": 3, "the rest": 7}, "states_at_the_fermi_level_per_eV_per_atom_of_its_element": {"Yb 5d": 0.19, "Yb 4f": 1.26, "Pt 5d": 0.16, "Ga 4s": 0.036, "Ga 4p": 0.27}}, "ground_state": {"method": "r²SCAN", "program": "our DFT code", "energy_above_hull_meV_per_atom": 3, "magnetic_order": "none"}, "notes_on_the_results": {"notes": ["No value is given for the mean density of states from −0.3 to 0 eV, since the k-mesh may be too coarse for it.", "Within 1.5 eV of the Fermi level the density of states, per eV and atom and averaged over about 0.1 eV, is highest (10.60) at −0.30 eV. It stays above half of that from −0.42 to −0.23 eV. Within 1.5 eV of the Fermi level it is lowest (0.30) at +1.30 eV."]}, "run_times": {"this_property": ["Our DFT code, r²SCAN single point with density of states (6 atoms, 576 k-points, 3,332-point k-mesh for the density of states): 54 s on 4 vCPUs (Intel Xeon)."]}}